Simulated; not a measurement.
{"formula": "Cu2HgSiTe2S2", "space_group": "C2", "property": "point defect", "of": {"defect": "Hg vacancy"}, "method": {"name": "DD-RSH-CAM supercell at one k-point, with the atoms held where r²SCAN left them after a search in PBEsol, and corrected for its size", "program": "VASP 6.6.1, with our DFT code for the band gap and the permittivities, and pydefect 0.10.1 for the correction"}, "notes": ["Charges from +2 to −2 were calculated, in a supercell of 48 atoms whose images lie 10.8 Å apart. There, at one mean-value k-point, away from Γ, VASP relaxed 23 defect structures with PBEsol, and then, with r²SCAN, the best at each charge that the defect held. A relaxation stops, often at its first step in the second functional, once it is predicted to gain under 4 meV more in the first or 8 meV in the second, and that gain is counted. One that runs out of steps may have up to 50 meV left. The size correction (after Kumagai and Oba) uses a static permittivity of 12.1 to 15.4 by axis, from our DFT code's perturbation theory with r²SCAN. That functional gives this crystal a direct gap of only 0.39 eV, so the permittivity is a rough one, from a coarse k-mesh that avoids the points of high symmetry.", "At a charge of 0 or above, the vacancy's holes can bond the anions around it in many ways. So further starting structures brought those anions together, or moved one towards the empty site. The most promising new structures, if any, were also relaxed in r²SCAN, and count where it finds them clearly lower. A still lower one isn't ruled out.", "The remaining notes are on the crystal's structure and ground state.", "r²SCAN puts Cu's and Ag's filled d levels too high, so such a compound's gap is typically 0.6 to 1.1 eV too narrow, and can close."], "caution": "Some of these results are doubtful; see the notes after them.", "structure": {"cell": {"a": 12.314, "b": 5.816, "c": 5.8, "beta": 116.01}, "sites": [["Cu", "4c", 0.2499, 0, 0.3033], ["Hg", "2a", 0, 0.5007, 0], ["Si", "2b", 0, 0.0482, 0.5], ["Te", "4c", 0.1412, 0.7927, 0.861], ["S", "4c", 0.1261, 0.2376, 0.4032]], "relaxed_in": "r²SCAN", "starting_structure": "a calculated one from the Open Quantum Materials Database"}, "values": {"host_band_gap_eV": 1.29, "stable_charges": [0, -1, -2], "transition_levels": [{"charges": "0/-1", "above_valence_band_eV": null, "below_conduction_band_eV": null}, {"charges": "-1/-2", "above_valence_band_eV": 0.59, "below_conduction_band_eV": 0.7}]}, "ground_state": {"method": "r²SCAN", "program": "our DFT code", "energy_above_hull_meV_per_atom": 76, "magnetic_order": "none"}, "notes_on_the_results": {"notes": ["Those differ slightly, which adds to the error of any difference between the runs, and can by itself fail a check.", "VASP then ran DD-RSH-CAM on three of the defect's structures and on the perfect cell, with the atoms held. Those are the states that were stable in r²SCAN or might become so, and the hybrid hasn't tested any other charge. The valence-band top is the perfect cell's highest level, moved by r²SCAN's step from its k-point to the true top, and the gap of 1.3 eV is DD-RSH-CAM's by our DFT code. These values leave out spin–orbit coupling, which narrows the ground state's gap by 0.04 eV. DD-RSH-CAM's share of exact exchange falls from 100% at short range to 9% at long range, which is the inverse of the crystal's electronic permittivity, and is half way between at 0.4 Å. In our tests DD-RSH-CAM gives Cu₂O its measured gap, but makes those of CuCl, CuBr and CuI 0.5 to 0.8 eV too wide.", "A carrier is widely spread in the hybrid. In so small a cell its exchange with itself and the size correction then make its level too deep, so that isn't settled. In our tests such acceptors came out 0.15 to 0.35 eV deeper than measured.", "As the Fermi level rises through the gap, the defect's charge goes from 0 to −1, then −2. (0/−1) isn't settled, and came out 0.11 eV above the valence-band top and 1.18 eV below the conduction-band bottom. (−1/−2) lies 0.59 eV above the valence-band top and 0.70 eV below the conduction-band bottom. No positive state was found to be stable in the gap.", "Counting from the valence-band top, the study from r²SCAN's energies, in HSE06's gap of 1.0 eV, has (0/−1) not settled; (−1/−2) at 0.20 eV. That puts (−1/−2) 0.82 eV below HSE06's conduction-band bottom.", "At a charge of −2, its 2 nearest S (at first 2.65 Å away) move about 0.05 Å inwards, and its 2 nearest Te (at first 2.79 Å away) move about 0.3 Å inwards. At a charge of −1, with one unpaired electron and 57% of the atoms' spin on two Te, its 2 nearest S (at first 2.65 Å away) move about 0.05 Å inwards, and its 2 nearest Te (at first 2.79 Å away) move about 0.35 Å inwards. At a charge of 0, its 2 nearest S (at first 2.65 Å away) move about 0.05 Å inwards, and its 2 nearest Te (at first 2.79 Å away) move about 0.45 Å inwards.", "At a charge of 0 a carrier has a wide orbital, which in so small a cell gains up to 0.17 eV too much by exchange with itself, so it may be bound that much less."], "on_the_method": {"known_error": "This sort of defect wasn't checked systematically, but donors' levels deeper than 0.1 eV were 0.4 eV from measured ones on average, and anion vacancies' 0.2 eV."}}, "run_times": {"this_property": ["Our DFT code, r²SCAN DFPT permittivity and Born charges with their ground state (8 atoms, 216 k-points, further k-points of its own for the field's response): 97 s on 16 vCPUs (AMD EPYC).", "Our DFT code, RPA@r²SCAN dielectric matrix at one q-point with its ground state (8 atoms, 4 k-points, 779 empty bands, 150 eV screening cutoff): 18 s on 16 vCPUs (AMD EPYC).", "Our DFT code, DD-RSH-CAM single point (8 atoms, 75 k-points): 81 s on 16 vCPUs (AMD EPYC).", "Our DFT code, DD-RSH-CAM's screened stand-in single point with band energies (8 atoms, 75 k-points, bands at 2 k-points): 2.0 min on 16 vCPUs (AMD EPYC).", "Our DFT code, r²SCAN single point (8 atoms, 48 k-points): 9 s on 4 vCPUs (AMD EPYC).", "Our DFT code, HSE06 single point with band energies (8 atoms, 75 k-points, bands at 2 k-points): 3.2 min on 16 vCPUs (Intel Xeon).", "Our DFT code, r²SCAN single point with band energies (8 atoms, 5×5×5 k-mesh, bands at 4 k-points): 17 s on 4 vCPUs (AMD EPYC).", "Our DFT code, r²SCAN DFPT permittivity and Born charges with their ground state (8 atoms, 50 k-points): 2.5 min on 16 vCPUs (AMD EPYC).", "Our DFT code, r²SCAN DFPT Γ-point phonons with their ground state (8 atoms, 50 k-points): 13 min on 16 vCPUs (Intel Xeon).", "pydefect, finite-size charge corrections, 20 runs: 2 to 3 s each on 4 vCPUs (AMD EPYC), summing to 49 s.", "Its runs, timed or not, include those on the perfect crystal, and the semilocal search for the defect's structures."]}}